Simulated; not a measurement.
{"formula": "Sc2Se3", "space_group": "Fddd", "property": "point defect", "of": {"defect": "O on Se's site", "site": ["Se", "16e", 0.3704, 0.125, 0.125]}, "method": {"name": "r²SCAN supercell at one k-point, searched from several starting structures in PBEsol, corrected for its size, and set against HSE06's band edges", "program": "VASP 6.6.1, with our DFT code for the band edges and the permittivity, and pydefect 0.10.1 for the correction", "known_error": "This sort of defect wasn't checked systematically, but donors' levels deeper than 0.1 eV were 0.4 eV from measured ones on average, and anion vacancies' 0.6 eV; formation energies were 0.5 eV off for Schottky and Frenkel pairs, nearly all in halides, and a like calculation of neutral oxygen vacancies was 0.8 eV off."}, "notes": ["O₂ is taken as no richer than at 1000 K and 1 bar, and all else is at 0 K.", "An electron that might trap itself beside it wasn't sought. Only the nearest neighbours are listed, so longer bonds may be left out."], "caution": "Some of these results are doubtful; see the notes after them.", "structure": {"origin_choice": 2, "cell": {"a": 7.724, "b": 10.88, "c": 23.077}, "sites": [["Sc", "16g", 0.125, 0.125, 0.042], ["Sc", "16g", 0.125, 0.125, 0.3762], ["Se", "16e", 0.3704, 0.125, 0.125], ["Se", "32h", 0.1198, 0.3722, 0.2066]], "relaxed_in": "r²SCAN", "starting_structure": "a calculated one from the Materials Project"}, "values": {"host_band_gap_eV": 1.46, "stable_charges": [0], "transition_levels": [], "formation_energy_with_fermi_level_at_valence_band_top_eV": {"0": 0.91}, "formation_energy_with_fermi_level_in_mid_gap_eV": 0.91, "growth_for_these_energies": {"favours_the_defect": "most", "chemical_potentials_from_elements_at_0_K_eV": {"O": -3.15, "Se": 0.0}, "in_equilibrium_with": ["solid Sc₂O₃ from the Materials Project"]}}, "ground_state": {"method": "r²SCAN", "program": "our DFT code", "energy_above_hull_meV_per_atom": 0, "magnetic_order": "none"}, "notes_on_the_results": {"notes": ["Charges from +2 to −2 were calculated, in a supercell of 60 atoms whose images lie 10.9 Å apart. There, at one mean-value k-point, away from Γ, VASP relaxed 16 defect structures with PBEsol, and then, with r²SCAN, the best at each charge that the defect held. A relaxation stops, often at its first step in the second functional, once it is predicted to gain under 4 meV more in the first or 8 meV in the second, and that gain is counted. One that runs out of steps may have up to 50 meV left. The size correction (after Kumagai and Oba) uses a static permittivity of 21 to 22 by axis. Of two sites it is on the one that is lowest at a charge of 0, by 0.12 eV in PBEsol. Its other charges were started only there, and on another site its levels may differ.", "Aligned by the mean electrostatic potential, HSE06's valence-band top lies 0.20 eV below r²SCAN's, and its conduction-band bottom 0.27 eV above r²SCAN's, whose gap is 0.99 eV with the supercell's settings. Unless it is said below, a deep level stays put while those edges move, so its depth changes by that edge's shift.", "The defect is neutral at every Fermi level, with no level in the gap.", "At a charge of 0, it has 3 Sc at 2.04 Å, where Se had 4 Sc at 2.69 to 2.72 Å (of which 1 Sc is now 3.65 Å away), and lies 0.8 Å off the site.", "With the Fermi level at the valence-band top, the formation energy is 2.61 eV at a charge of +2. By these runs that charge is never stable, and in a larger cell the defect may not keep it.", "The remaining notes are on the crystal's structure and ground state.", "At its size, the gap in r²SCAN is typically 20 to 40% too narrow, by our tests, and can be under half the real one."]}, "run_times": {"this_property": ["Our DFT code, r²SCAN single point (20 atoms, 25 k-points): 17 s on 4 vCPUs (Intel Xeon Platinum 8488C).", "Our DFT code, HSE06 single point (20 atoms, 32 k-points): 48 min on 32 vCPUs (AMD EPYC).", "Our DFT code, r²SCAN single point with band energies (20 atoms, 63 k-points, bands at 4 k-points): 27 s on 4 vCPUs (AMD EPYC).", "Our DFT code, r²SCAN DFPT Γ-point phonons, permittivity and Born charges with their ground state (20 atoms, 48 k-points, further k-points of its own for the field's response): 8 s on one H100 GPU.", "pydefect, finite-size charge corrections, 14 runs: 3 s each on 4 vCPUs (AMD EPYC), summing to 42 s.", "Its runs, timed or not, include those on the perfect crystal, and any on an element, but not those behind its hull of competing phases."]}}